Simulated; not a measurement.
{"formula": "ScSbTe3", "space_group": "Pnma", "property": "point defect", "of": {"defect": "Eu on Sb's site"}, "method": {"name": "r²SCAN+rVV10 supercell at one k-point, searched from several starting structures in PBEsol, corrected for its size, and set against HSE06's band edges", "program": "VASP 6.6.1, with our DFT code for the band edges and the permittivity, and pydefect 0.10.1 for the correction", "known_error": "Levels of a 4f shell weren't checked against measurement, but in r²SCAN Eu's lay 1.1 and 2.9 eV nearer the valence band, in two crystals, than an empirical model of spectra puts them; formation energies were 0.5 eV off for Schottky and Frenkel pairs, nearly all in halides, and a like calculation of neutral oxygen vacancies was 0.8 eV off."}, "notes": ["Charges from 0 to −2 were calculated, in a supercell of 60 atoms whose images lie 10.5 Å apart. There, at one mean-value k-point, away from Γ, VASP relaxed ten defect structures with PBEsol, and then, with r²SCAN+rVV10, the best at each charge that the defect held. A relaxation stops, often at its first step in the second functional, once it is predicted to gain under 4 meV more in the first or 8 meV in the second, and that gain is counted. One that runs out of steps may have up to 50 meV left. The size correction (after Kumagai and Oba) uses a static permittivity of 19 to 35 by axis.", "Each charge's spin was set by Hund's rule. An electron that might trap itself beside it wasn't sought. Only the nearest neighbours are listed, so longer bonds may be left out.", "The remaining notes are on the crystal's structure and ground state.", "Without spin–orbit coupling, a narrow gap in r²SCAN+rVV10 of a compound of Sb, Te, Hg or Tl can be too wide as well as too narrow.", "With spin–orbit coupling a gap in r²SCAN+rVV10 is usually too narrow, so it needn't be nearer the real one than the gap without."], "caution": "Some of these results are doubtful; see the notes after them.", "structure": {"cell": {"a": 10.54, "b": 4.187, "c": 14.708}, "sites": [["Sc", "4c", 0.1518, 0.25, 0.0357], ["Sb", "4c", 0.047, 0.25, 0.6447], ["Te", "4c", 0.1666, 0.25, 0.4688], ["Te", "4c", 0.2885, 0.25, 0.2102], ["Te", "4c", 0.4944, 0.25, 0.6212]], "relaxed_in": "r²SCAN+rVV10", "starting_structure": "a calculated one from the Alexandria database"}, "values": {"host_band_gap_eV": 1.15, "stable_charges": [0, -1], "further_charges_may_be_stable": true, "transition_levels": [{"charges": "0/-1", "above_valence_band_eV": 0.2, "below_conduction_band_eV": 0.95}], "formation_energy_with_fermi_level_at_valence_band_top_eV": {"0": 0.65, "-1": 0.84}, "formation_energy_with_fermi_level_in_mid_gap_eV": 0.27, "growth_for_these_energies": {"favours_the_defect": "most", "chemical_potentials_from_elements_at_0_K_eV": {"Eu": -4.01, "Sb": -0.31}, "in_equilibrium_with": ["the phases into which the crystal would decompose, in its place", "solid Sb₂Te₃ from the Materials Project", "solid Sc₂Te₃ from the Materials Project", "solid EuTe₂ (structure by analogy)", "solid EuSc₂Te₄ (structure by analogy)"]}, "unpaired_electrons": {"0": 6, "-1": 7}}, "ground_state": {"method": "r²SCAN+rVV10", "program": "our DFT code", "energy_above_hull_meV_per_atom": 21, "magnetic_order": "none"}, "notes_on_the_results": {"notes": ["Aligned by the mean electrostatic potential, HSE06's valence-band top lies 0.16 eV below r²SCAN+rVV10's, and its conduction-band bottom 0.17 eV above r²SCAN+rVV10's, whose gap is 0.83 eV with the supercell's settings. These values leave out spin–orbit coupling, which narrows the ground state's gap by 0.16 eV. Unless it is said below, a deep level stays put while those edges move, so its depth changes by that edge's shift.", "At a charge of 0 the hole has a wide orbital made of the band's own states, so that hole's energy is counted from the valence-band top, and moves with it from r²SCAN to HSE06.", "At a charge of 0, with six unpaired electrons and 92% of the atoms' spin on one Eu, it has 6 Te at 3.20 to 3.31 Å, where Sb had 6 Te at 2.88 to 3.50 Å, and lies 0.4 Å off the site. At a charge of −1, with seven unpaired electrons and 98% of the atoms' spin on one Eu, it has 6 Te at 3.23 to 3.33 Å, where Sb had 6 Te at 2.88 to 3.50 Å, and lies 0.5 Å off the site.", "These energies put the crystal 21 meV per atom above its competing phases of other formulas, which is within the functional's error, so it is taken as level with them, which narrows the chemical potentials' range or fixes them.", "The following capture's numbers are only for information, and aren't settled, since a carrier has a wide orbital, which so small a cell confines. At a charge of 0 the defect can capture an electron from the conduction-band bottom, which frees 0.96 eV. The atoms then move, by 2.4 amu^½ Å in mass-weighted distance, and give 0.08 eV to phonons, so the emission peaks at 0.87 eV. Of that relaxation, 0.05 eV is the correction for the cell's size, mostly for the ions' polarisation beyond it. The motion and its forces are only those within the cell. They relax too little within the cell for the phonons' energy to be told from noise, but by a classical estimate the band is 0.15 eV wide at half its height at 300 K. As it came, that energy is 13 meV, for a Huang–Rhys factor of 6.2, which is only for information. The two states' parabolas cross 2.3 eV up, which is the classical barrier to capture without light. Any error in HSE06's gap passes into these energies.", "Where Eu has a partly filled d or f shell, its levels are less sure, since r²SCAN misplaces such a shell. Spin–orbit coupling is left out, though it is strong in the f shell of Eu. No run was made at a positive charge, since the search stops where PBEsol shows no level of the defect's own for more holes, so such a state isn't ruled out.", "With the Fermi level less than 0.31 eV below the conduction-band bottom its energy is below zero, so it would form until it had pushed the Fermi level back.", "The remaining notes are on the crystal's structure and ground state.", "The ground state's band edges weren't searched for again with spin–orbit coupling, so its gap with that may be too wide."]}, "run_times": {"this_property": ["Our DFT code, r²SCAN single point, 2 runs (20 atoms): 11 s (16 k-points) and 35 s (60 k-points) on 4 vCPUs.", "Our DFT code, r²SCAN single point with band energies, 2 runs (20 atoms, 48 k-points): 9 s (bands at 12 k-points) and 27 s (bands at 75 k-points) on 16 vCPUs (AMD EPYC).", "Our DFT code, r²SCAN single point with band energies (20 atoms, 32 k-points, bands at 4 k-points): 28 s on 4 vCPUs (Intel Xeon 6975P-C).", "Our DFT code, HSE06 single point with band energies (20 atoms, 24 k-points, bands at 5 k-points): 6.2 min on 32 vCPUs (AMD EPYC).", "Our DFT code, r²SCAN DFPT Γ-point phonons, permittivity and Born charges with their ground state (20 atoms, 48 k-points, 180-point k-mesh for the density and further k-points of its own for the field's response): 19 s on one H100 GPU.", "Our DFT code, r²SCAN DFPT Γ-point phonons with their ground state (20 atoms, 144 k-points): 6.0 min on 16 vCPUs (AMD EPYC).", "pydefect, finite-size charge corrections, 10 runs: 2 to 4 s each on 4 vCPUs, summing to 28 s.", "Its runs, timed or not, include those on the perfect crystal, and any on an element, but not those behind its hull of competing phases."]}}